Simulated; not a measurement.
{"formula": "ScTi5Ga3", "space_group": "P6_3/mcm", "property": "electric field gradients and quadrupole couplings", "method": {"name": "r²SCAN", "program": "dft", "known_error": "In our tests on 74 crystals, none a known magnet or with a U, 83 quadrupole couplings lay typically 10% from the measured ones, but small ones can be far off, and in four salts with nearly degenerate d orbitals Fe's Mössbauer splittings were mostly 1.6 to 3 times too large."}, "notes": ["The gradients are for atoms at rest. Vzz is the tensor's principal value of largest size. A coupling is the size of eQVzz/h, for the isotope's tabulated quadrupole moment Q (Stone, IAEA, INDC(NDS)-0833, 2021). A site's number counts its element's sites in the structure's order.", "The gradients are those of the magnetic state, whose order, uneven filling of the orbitals or slight distortion can give a site a gradient or an asymmetry that the structure's symmetry forbids. Where it makes a site's atoms differ, the largest is given. An NQR line leaves out the hyperfine field of that order, which would split it.", "The remaining notes are on the crystal's structure and ground state.", "r²SCAN can give a metal moments that are too large, or that the real one lacks, and can choose the wrong order."], "caution": "Some of these results are doubtful; see the notes after them.", "values": {"sites": {"Sc": {"Vzz_1e21_V_per_m2": 2.14, "asymmetry": 0.0, "isotope": "45Sc", "quadrupole_coupling_size_MHz": 11.4, "highest_NQR_line_MHz": 2.44}, "Ti1": {"Vzz_1e21_V_per_m2": -1.7, "asymmetry": 0.0, "isotope": "49Ti", "quadrupole_coupling_size_MHz": 10.2, "highest_NQR_line_MHz": 2.18}, "Ti2": {"Vzz_1e21_V_per_m2": 3.16, "asymmetry": 0.47, "isotope": "49Ti", "quadrupole_coupling_size_MHz": 18.9, "highest_NQR_line_MHz": 3.95}, "Ga": {"Vzz_1e21_V_per_m2": 3.05, "asymmetry": 0.81, "Vzz_axis": "along c (towards a neighbouring Ti)", "isotope": "69Ga", "quadrupole_coupling_size_MHz": 12.6, "highest_NQR_line_MHz": 6.96}}}, "structure": {"cell": {"a": 7.89, "c": 5.601}, "sites": [["Sc", "2b", 0, 0, 0], ["Ti", "4d", "1/3", "2/3", 0], ["Ti", "6g", 0.3447, 0, 0.25], ["Ga", "6g", 0.6703, 0, 0.25]], "relaxed_in": "r²SCAN", "starting_structure": "a calculated one from the Alexandria database"}, "ground_state": {"method": "r²SCAN", "program": "dft", "energy_above_hull_meV_per_atom": 46, "magnetic_order": "antiferromagnetic"}, "notes_on_the_results": {"notes": ["By Löwdin's projections, Ga's p orbital along the axis of Vzz holds 0.91 electrons, and the two across it 0.98 each on average. These counts move charge from anions to cations, so they compare only between sites with like neighbours, and to about 0.03 electron. In our tests an imbalance of under 0.2 electron followed the gradient poorly.", "At Sc, Ti1 and Ti2, a coarser mesh of k-points may change the gradient by up to a quarter, or by 0.04 × 10²¹ V/m² where it is small.", "Where the asymmetry is near 1, Vzz's sign and axis say little.", "The remaining notes are on the crystal's structure and ground state.", "In its magnetic order, a distortion shifts atoms by up to 0.02 Å, which is averaged out in the structure that is given."]}, "run_times": {"this_property": ["r²SCAN single point with electric field gradients, 2 runs (18 atoms, spin-polarised): 5.2 min (441 k-points) and 8.0 min (768 k-points) on 16 vCPUs (Intel Xeon).", "r²SCAN single point (18 atoms, 441 k-points, spin-polarised): 2.1 min on 16 vCPUs (AMD EPYC).", "Together these used 4.1 vCPU-hours."]}}